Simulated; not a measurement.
{"formula": "SrPdAuGa2", "space_group": "P4/nmm", "property": "optical response and colour of a metal", "method": {"name": "r²SCAN", "program": "dft", "known_error": "In our tests on 21 metals, its reflectance near 633 nm missed the measured one by 4 percentage points in the median, but by 19 to 28 in copper, TiN and AuAl₂, and in an earlier test by 38 in VN."}, "notes": ["The spectrum is that of independent particles, without local fields or spin–orbit coupling. The free electrons' damping isn't calculated, but taken as 0.1 eV. The transitions between bands are smeared by 0.1 eV, and their lifetimes, which would smooth peaks and dips, are left out.", "A reflectance is a flat surface's at normal incidence, and the colour is that of its mirror reflection in daylight. They and ε are means over polarisations. The film is free-standing and has that mean ε, and the sunlight is AM1.5G. The sphere is far smaller than the wavelength, and a value for a range is a mean over photon energy. The dip is the lowest clear local minimum from 390 to 750 nm, and its place is only rough.", "r²SCAN puts the filled d bands of Au too high, so any transitions from them begin too low, in a true metal by some tenths of an eV.", "The lowest plasmon is taken as the first energy at which ε₁ rises through zero with an ε₂ under 2, or under 5 if that zero is sharp. The strongest peak of energy loss can lie far higher. Over 8 eV ε₁ often grazes zero, so the plasmon can be many eV wide, and another zero could have counted. Its energy hasn't been tested against measurement."], "values": {"unscreened_plasma_energy_of_free_electrons_eV": 5.22, "least_unscreened_plasma_energy_over_polarisations_eV": 4.39, "polarisation_of_plasmon_and_onset": "across c", "lowest_plasmon_eV": 11.69, "interband_onset_eV": null, "reflectance_percent": {"450 nm": 69, "550 nm": 74, "633 nm": 73, "650 nm": 72}, "permittivity_at_633_nm": {"ε1": -16, "ε2": 16}, "dip_in_reflectance": {"wavelength_nm": 690, "reflectance_percent": 70}, "interband_ε2": {"0.5 eV": 82, "0.75 eV": 54, "1 eV": 37, "1.25 eV": 30, "1.5 eV": 21, "2 eV": 14, "3 eV": 4.1, "5 eV": 4.8}, "plasmonic_quality_−ε1/ε2_at_633_nm": 0.98, "colour_CIELAB": {"L*": 89, "a*": -3, "b*": 5, "C*": 5}, "sunlight_absorbed_by_an_opaque_piece_percent": 27, "daylight_through_a_10_nm_film_percent": 32, "width_of_hyperbolic_range_eV": 0.0, "absorption_of_a_small_sphere_in_water_um2_per_um3": {"400 to 700 nm": 30, "700 to 1350 nm": 3.9}, "mean_interband_ε2_from_800_to_2500_nm": 42}, "structure": {"origin_choice": 2, "cell": {"a": 4.509, "c": 10.183}, "sites": [["Sr", "2c", 0.25, 0.25, 0.2506], ["Pd", "2c", 0.25, 0.25, 0.6195], ["Au", "2a", 0.75, 0.25, 0], ["Ga", "2b", 0.75, 0.25, 0.5], ["Ga", "2c", 0.25, 0.25, 0.8653]], "relaxed_in": "r²SCAN", "starting_structure": "a calculated one from the Open Quantum Materials Database"}, "ground_state": {"method": "r²SCAN", "program": "dft", "energy_above_hull_meV_per_atom": 31, "magnetic_order": "none"}, "notes_on_the_results": {"notes": ["The free electrons' plasma energy is 5.22 eV (5.6 across c and 4.4 along c). The plasmon is given for light polarised across c, where the crystal conducts best. That polarisation's ε₁ first rises through zero at 4.19 eV, but with an ε₂ of 4.0 that is too damped to count as a plasmon. With such a loss a zero counts only if its width is under a fifth of its energy, and this one's width is 2.79 eV. The lowest zero that is sharp, or has little loss, is the plasmon at 11.69 eV.", "Up to 8 eV, the mean ε₂ of the transitions between bands has a local peak of 5.4 at 5.4 eV. For light polarised across c, the ε₂ of the transitions between bands is already over 1 at 0.3 eV, the lowest energy that is looked at, so no onset is given. A clear window, in which it stays under 1 just above the plasmon, is looked for only where the plasmon lies under 5 eV.", "At 633 nm, depending on the polarisation, it reflects 71% across c and 77% along c, a contrast of 6 points.", "Between 0.5 and 5 eV, a small sphere of it in water absorbs with its most prominent peak at 3.65 eV, where its cross-section for each volume is 81 μm² per μm³ and ε is −2.1 + 4.0i for the polarisation that absorbs most. The sphere's plasmon needs ε₁ near −3.5 and a small ε₂.", "From 5.57 eV to 5.99 eV, ε₁ is negative for one polarisation and positive for another, and that is the widest of several such stretches. But to count as hyperbolic it has to be larger in size than ε₂ in both, and no such range is 0.05 eV wide. Within that stretch it comes nearest at 5.77 eV, where ε is −0.36 + 5.1i across c and 0.40 + 5.6i along c.", "The remaining notes are on the crystal's structure and ground state.", "The crystal lies 31 meV per atom above another structure of this formula, one from OQMD in space group P4/nmm too but with its atoms arranged differently."]}, "run_times": {"this_property": ["r²SCAN single point with independent-particle optics (10 atoms, 294 k-points, 147-point k-mesh for the optics, 158 bands, k·p interpolation between the k-points): 55 s on 4 vCPUs (AMD EPYC)."]}}